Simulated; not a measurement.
{"formula": "Cu2HgGeS4", "space_group": "Pmn2_1", "property": "band gap's change with temperature", "method": {"name": "the non-adiabatic theory of Allen, Heine and Cardona, with r²SCAN's electrons and harmonic phonons from displaced atoms in a supercell, and a learned potential's thermal expansion", "program": "VASP 6.6.1, with our DFT code for the Born charges, the electronic permittivity and the expansion's effect on the gap; UPET 0.3.1 for the learned potentials; phonopy 4.13.0 to test the phonons; and our own scripts for the force constants, the longest polar waves, Fröhlich's estimate and the expansion", "known_error": "In our tests on tetrahedral group IV, III–V and II–VI semiconductors, 12 slopes near 300 K were typically 12% off measurement, mostly too gentle, and 15 zero-point shifts 40% off (most against the values in Miglio et al., arXiv:2011.12765), mostly too large in size, but other crystals may err far more: in LiH the method missed nearly all of the gap's measured fall from 0 to 300 K."}, "notes": ["Each shift, and each change of the cell, is from the static crystal, whose atoms are at rest. A band edge's shift is positive upward in energy. The edges' wave vectors are the ground state's, and a real or warm crystal may order its valleys otherwise. Excitons, spin–orbit coupling and the phonons' anharmonicity are left out.", "The thermal expansion is by the quasi-harmonic approximation to first order, in the learned potential PET-OMAD, on a structure that the potential relaxed and DFT didn't. Its strains are put on the cell that is given, and DFT gives their effect on the gap.", "Such potentials' expansions are typically 10 to 20% off measurement, and sometimes far more, and they often err on which axis expands more.", "The phonons were calculated in one supercell, of 64 atoms and with one wave vector for its electrons, and interpolated to a mesh of 10×12×12, with a correction for longer polar waves.", "The interpolation has the atoms' dipoles but not their quadrupoles, which overstates the piezoelectric coupling to sound, and can steepen the gap's fall by a few hundredths of a meV/K.", "With Hg, spin–orbit coupling can change an edge and its shift.", "Fröhlich's binding, αħω, is what the field of the polar phonons alone would give a carrier at its band edge, and is only for comparison. Its mass is the square of the mean of √m over directions and over the edge's bands, a polar phonon's energy from the edge.", "The gap at 300 K is the ground state's gap without spin–orbit coupling plus the shift, so it has that gap's error.", "The remaining notes are on the crystal's structure and ground state.", "r²SCAN puts Cu's and Ag's filled d levels too high, so such a compound's gap is typically 0.6 to 1.1 eV too narrow, and can close."], "caution": "Some of these results are doubtful; see the notes after them.", "values": {"slope_at_300_K_meV_per_K": -0.16, "zero_point_shift_meV": -66, "shift_at_300_K_meV": -88, "change_from_0_to_300_K_meV": -22, "band_gap_at_300_K_in_r²SCAN_eV": 0.27, "by_vibrations_at_a_fixed_lattice": {"slope_at_300_K_meV_per_K": -0.02, "zero_point_shift_meV": -40, "shift_at_300_K_meV": -34}, "by_thermal_expansion": {"slope_at_300_K_meV_per_K": -0.14, "zero_point_shift_meV": -26, "shift_at_300_K_meV": -54}, "valence_edge_at_a_fixed_lattice": {"at": "Γ", "slope_at_300_K_meV_per_K": -0.02, "zero_point_shift_meV": 16, "shift_at_300_K_meV": 6}, "conduction_edge_at_a_fixed_lattice": {"at": "Γ", "slope_at_300_K_meV_per_K": -0.04, "zero_point_shift_meV": -25, "shift_at_300_K_meV": -28}, "frohlich_coupling": {"hole": 0.68, "electron": 0.26}, "frohlich_binding_meV": {"hole": 16, "electron": 6}, "frohlich_mass_m_e": {"hole": 0.78, "electron": 0.095}, "mean_electronic_permittivity": 9.7, "mean_static_permittivity": 14.1, "mean_polar_phonon_meV": 22, "mean_phonon_meV": 24, "rms_displacement_along_one_axis_pm": {"S": {"0 K": 5.0, "300 K": 9.8}, "Cu": {"0 K": 5.4, "300 K": 12.7}, "Ge": {"0 K": 4.1, "300 K": 8.9}, "Hg": {"0 K": 4.3, "300 K": 14.1}}, "volume_change_in_a_learned_potential_percent": {"0 K": 0.71, "300 K": 1.46}, "axes_change_at_300_K_in_a_learned_potential_percent": {"a": 0.8, "b": 0.24, "c": 0.41}}, "measured": ["Measured: band gap 1.6 eV (high-temperature orthorhombic)."], "structure": {"cell": {"a": 7.704, "b": 6.544, "c": 6.316}, "sites": [["Cu", "4b", 0.2495, 0.1698, 0], ["Hg", "2a", 0, 0.3448, 0.4947], ["Ge", "2a", 0, 0.6776, 0.0033], ["S", "2a", 0, 0.3432, 0.091], ["S", "2a", 0, 0.7088, 0.6479], ["S", "4b", 0.2297, 0.8446, 0.1382]], "relaxed_in": "r²SCAN", "starting_structure": "a calculated one from the Materials Project"}, "ground_state": {"method": "r²SCAN", "program": "our DFT code", "energy_above_hull_meV_per_atom": 1, "band_gap_eV": 0.36, "band_gap_with_spin_orbit_eV": 0.34, "magnetic_order": "none"}, "notes_on_the_results": {"notes": ["A second learned potential, PET-MAD, gives its own expansion, likewise of a structure that it relaxed, which moves the gap by −22 meV at 0 K and −42 meV at 300 K, with a slope of −0.109 meV/K.", "Halving that mesh moves the shifts at 0 and 300 K by 11 and 6 meV, and the slope by 0.02 meV/K.", "The gap is narrower than any on which the supercell's one wave vector has been tested, so that may screen the vibrations wrongly.", "In VASP's runs for the vibrations, the gap between the wave vectors of the ground state's edges is 0.36 eV before any shift.", "The real gap of some compounds of Cu or Hg widens with warming. If this is such a crystal, even the slope's sign may be wrong. After our tests, and with our DFT code, this method gave PbTe +0.03 meV/K in all and −0.08 at a fixed lattice, against a measured +0.3 to +0.5 (quoted in arXiv:1809.02643)."]}, "run_times": {"this_property": ["Our DFT code, r²SCAN DFPT permittivity and Born charges with their ground state (16 atoms, 120 k-points, further k-points of its own for the field's response): 2.3 min on 16 vCPUs (AMD EPYC).", "The learned potential PET-OMAD, relaxation, and quasi-harmonic phonons in supercells (16-atom unit cell): 2.8 min on 4 vCPUs (AMD EPYC).", "Our DFT code, r²SCAN single point, 7 runs (16 atoms, 120 k-points): 36 to 45 s each on 4 vCPUs (AMD EPYC), summing to 4.8 min.", "Our DFT code, r²SCAN single point with band energies, 7 runs (16 atoms, 72 k-points, bands at 47 k-points): 13 to 29 s each on 16 vCPUs (AMD EPYC), summing to 2.4 min.", "Our DFT code, r²SCAN single point with band energies, 3 runs (16 atoms, 72 k-points, bands at 4 k-points): 23 to 28 s each on 4 vCPUs (AMD EPYC), summing to 74 s.", "The learned potential PET-MAD, relaxation, and quasi-harmonic phonons in supercells (16-atom unit cell): 4.0 min on 4 vCPUs (AMD EPYC)."]}}